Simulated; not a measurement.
{"formula": "As2O3", "space_group": "P2_1/c", "property": "relaxed structure and ground state", "method": {"name": "PBEsol", "program": "dft", "in_general": "The crystal is relaxed with density functional theory in a plane-wave PAW code, using PBEsol, a GGA functional, with spin. DFT starts from a learned potential's guess (PET-MAD or PET-OMat) where that lies near the starting structure, and from the starting structure too where the guess goes far. A few collinear magnetic orders are tried wherever a moment survives, and the relaxation keeps the starting symmetry unless such an order lowers it. All this is at 0 K, for perfectly ordered crystals, without zero-point energy, spin–orbit coupling, a Hubbard U or long-range dispersion forces."}, "values": {"volume_Å3_per_atom": 15.68, "density_g_per_cm3": 4.19, "formation_energy_eV_per_atom": -1.221, "band_gap_eV": 3.81, "least_direct_gap_eV": 3.89, "magnetic_order": "none"}, "structure": {"cell": {"a": 4.511, "b": 12.813, "c": 6.724, "beta": 126.22}, "sites": [["As", "4e", 0.1275, 0.1491, 0.1312], ["As", "4e", 0.2762, 0.098, 0.733], ["O", "4e", 0.0195, 0.5988, 0.6684], ["O", "4e", 0.1241, 0.2152, 0.5527], ["O", "4e", 0.3407, 0.6417, 0.4644]], "relaxed_in": "PBEsol", "starting_structure": "a measured one from the Crystallography Open Database", "before_relaxation": {"space_group": "P2_1/c", "cell": {"a": 4.53, "b": 12.99, "c": 6.698, "beta": 128.56}, "sites": [["As", "4e", 0.1459, 0.1496, 0.1416], ["As", "4e", 0.2846, 0.1017, 0.7423], ["O", "4e", 0.01, 0.6025, 0.6613], ["O", "4e", 0.1271, 0.219, 0.5647], ["O", "4e", 0.3156, 0.6381, 0.4608]]}}, "measured": ["Measured at an unlisted temperature: a = 4.530 Å, b = 12.990 Å, c = 6.698 Å and β = 128.56° (Pertlik, Monatshefte für Chemie - Chemical Monthly, 1978; COD 9009693). The relaxed volume is 1.7% larger. In the measured cell, the relaxed fractional coordinates put every atom within 0.12 Å of its measured place."], "notes_on_the_results": {"notes": ["Relaxed As₂O₃: space group P2_1/c, 20 atoms in the primitive cell, 15.68 Å³ per atom, 4.19 g/cm³", "Neighbours: As1 has 3 O (2 at 1.81 and 1 at 1.83 Å) [AsO₃ trigonal pyramid]. As2 has 3 O (1 at 1.79 and 2 at 1.81 Å) [AsO₃ trigonal pyramid]. O1 has 2 As at 1.81 and 1.83 Å (123° apart). O2 has 2 As at 1.79 and 1.81 Å (132° apart). O3 has 2 As at 1.81 Å (124° apart).", "The strongest bonds, judged by their lengths, form layers, and the shortest contact between those is As–O at 3.25 Å.", "Formation energy: −1.221 eV per atom, from grey As (space group R-3m) and O₂ molecules.", "Magnetism: no moments survive from a start with parallel spins.", "Band gap (PBEsol): 3.81 eV, indirect, from a point near k = (0.1, 0.17, 0.02) to a point near k = (0.38, 0, −0.62). The least direct gap is 3.89 eV, at a point near k = (0.33, 0, −0.59). Here k is in the reciprocal axes of the conventional cell."]}, "run_times": {"this_calculation": ["PBEsol single point (20 atoms, 30 k-points, spin-polarised): 64 s on 4 vCPUs (Intel Xeon).", "PBEsol relaxation (20 atoms, 30 k-points, 13 steps): 94 s on 4 vCPUs (AMD EPYC).", "PBEsol relaxation (20 atoms, 120 k-points, 2 steps): 12 s on 16 vCPUs (AMD EPYC).", "PBEsol single point with band energies (20 atoms, 30 k-points, bands at 83 k-points): 10 s on 16 vCPUs (AMD EPYC).", "PBEsol single point with band energies, 2 runs (20 atoms, 30 k-points): 14 s (bands at 30 k-points) and 17 s (bands at 44 k-points) on 4 vCPUs (AMD EPYC).", "Together these used 18 vCPU-minutes."]}}